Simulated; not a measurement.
{"property": "migration barrier of a dopant or an impurity", "host": "HfO2", "host_structure": "polar orthorhombic", "guest": "La", "defect": "interstitial La", "charge": 3, "unpaired_electrons": 0, "choice_of_charge": "Only this charge was tried. It needn't be the stable one at a given Fermi level.", "definition": "The highest point of the lowest path that was found on which the guest can travel without end in at least one direction, counted from the defect's lowest form (a form is a relaxed local minimum), at a fixed charge and spin. As for diffusion in equilibrium, the path needn't pass through that form, though a guest that starts there has to get out of it first. The guest may take a host atom's site while that atom stays beside it (within 3.3 Å for the lowest form, unless the path has a lower one, and about 4.7 Å on the way, or 0.3 Å more in the larger cell). It leaves out the energy to form the defect, and any trapping at others.", "method": "Plane-wave PAW DFT in our DFT code, on the host's r²SCAN lattice, with the supercell fixed and all atoms free. Forms were relaxed from many starts and joined by climbing-image elastic bands, in r²SCAN at 420 eV, in 96 sites with one mean-value k-point. The search then went on from its low forms and hops in 288 sites with the Γ point. In all it took 186 relaxations and 145 bands in r²SCAN. r²SCAN's barrier is from single points on the deciding structures, at 520 eV with one mean-value k-point. HSE06's adds to each of those the change from r²SCAN to HSE06 in the 96-site cell, where both relaxed the forms and the bands. HSE06 had no search of its own. The barrier has no spin polarisation. Single points at 420 eV, with the searches' k-points, then tested the lowest form and the highest saddle against r²SCAN's triplet and, if that lay under 2.5 eV above, against a start with opposite spins. Warnings about magnetism can come from those. A charged cell has a uniform background, and no correction, which would nearly cancel in a barrier. There is no zero-point, thermal, spin–orbit or added dispersion term.", "known_errors": "Against measured barriers of interstitials, r²SCAN missed 13 in covalent semiconductors, mostly silicon, by 0.11 eV on average (at worst 0.75 too low); 5 of H, Li and He in TiO₂, SnO₂ and In₂O₃ by 0.42 eV on average (at worst 1.15 too low); and 10 loosely measured ones, most in nitrides, by 0.43 eV on average (at worst 1.15 too low). HSE06 did about as well. None was of a halogen or in HfO₂, ZrO₂ or Al₂O₃, and a measured barrier can include trapping or be along a harder direction. The search can miss a lower form or path. A second one, with other random starts and twice the effort, moved 3 of 97 barriers by over 0.1 eV. VASP, on the same structures, came within 0.02 eV of 18 r²SCAN barriers of closed-shell defects in hosts with a gap, on average, and 0.11 at worst.", "doubts": ["Some of these results are doubtful; see the notes after them."], "migration_barrier_eV": {"r2SCAN": 3.14, "HSE06": 3.32}, "r2SCAN_barrier_is_for_travel": "along [0 0 1]", "directions": {"about": "These are r²SCAN's as relaxed, and those by extent count from form A. Directions and planes are in the conventional cell, and stand for their equivalents, which together may span more dimensions than one path does. All but the lowest had a lighter search, and so are upper bounds.", "r2SCAN_barriers_by_extent_of_travel_eV": {"along [0 0 1]": 3.14, "within the (0 1 0) plane": 3.35, "in all three dimensions": 4.03}, "if_it_never_rests_on_a_host_site": {"r2SCAN_barrier_eV": 1.72, "from_a_form_whose_r2SCAN_energy_is_eV": 1.93, "which_is": "La between the sites. Nearest to the guest are 8 O at 2.16 to 2.69 Å."}}, "path": {"about": "Structures and energies here are r²SCAN's as relaxed, before the final single points, and energies count from form A. A letter stands for all of a form's copies by symmetry, and a hop may be taken either way. Up to five of the lowest forms are listed, with those on the path. Other atoms than those named may lie well off their sites.", "forms": {"A": {"r2SCAN_energy_eV": 0.0, "is": "La 0.3 Å from a site of Hf, with a displaced Hf atom 3.1 Å from it. Nearest to the guest are 7 O at 2.17 to 2.62 Å."}, "B": {"r2SCAN_energy_eV": 0.06, "is": "La on a site of Hf, with a displaced Hf atom 3.2 Å from it. Nearest to the guest are 7 O at 2.19 to 2.54 Å."}, "C": {"r2SCAN_energy_eV": 0.18, "is": "La 0.4 Å from a site of Hf, with a displaced Hf atom 3.0 Å from it. Nearest to the guest are 4 O at 2.12 to 2.38 Å and 2 O at 2.63 Å."}, "D": {"r2SCAN_energy_eV": 0.52, "is": "La 0.5 Å from a site of Hf, with a displaced Hf atom 2.9 Å from it. Nearest to the guest are 7 O at 2.21 to 2.62 Å."}, "E": {"r2SCAN_energy_eV": 0.62, "is": "La on a site of Hf, with a displaced Hf atom 3.1 Å from it. Nearest to the guest are 7 O at 2.20 to 2.57 Å."}, "F": {"r2SCAN_energy_eV": 0.83, "is": "La on a site of Hf, with a displaced Hf atom 3.1 Å from it. Nearest to the guest are 7 O at 2.27 to 2.59 Å."}, "G": {"r2SCAN_energy_eV": 0.86, "is": "La on a site of Hf, with a displaced Hf atom 3.3 Å from it. Nearest to the guest are 7 O at 2.25 to 2.60 Å."}, "H": {"r2SCAN_energy_eV": 1.71, "is": "La 0.5 Å from a site of Hf, with a displaced Hf atom 3.2 Å from it. Nearest to the guest are 8 O at 2.18 to 2.68 Å."}, "I": {"r2SCAN_energy_eV": 1.93, "is": "La between the sites. Nearest to the guest are 8 O at 2.16 to 2.69 Å."}, "J": {"r2SCAN_energy_eV": 1.97, "is": "La between the sites. Nearest to the guest are 7 O at 2.21 to 2.68 Å."}, "K": {"r2SCAN_energy_eV": 2.13, "is": "La between the sites. Nearest to the guest are 4 O at 2.20 to 2.32 Å, 4 O at 2.53 to 2.70 Å and 1 Hf at 2.68 Å."}}, "hops": [{"hop": 1, "between": ["H", "A"], "largest_moves": "O by 1.2 Å and Hf by 1.0 Å", "r2SCAN_energies_along_it_eV": [1.71, 1.77, 1.19, 0.33, 0.0]}, {"hop": 2, "between": ["C", "H"], "largest_moves": "Hf by 2.3 Å and Hf by 1.2 Å", "r2SCAN_energies_along_it_eV": [0.18, 0.35, 0.77, 1.11, 1.71, 2.63, 3.0, 2.56, 1.95, 1.71]}, {"hop": 3, "between": ["C", "K"], "largest_moves": "Hf by 2.2 Å and La by 2.0 Å", "r2SCAN_energies_along_it_eV": [0.18, 0.32, 0.78, 1.71, 2.61, 3.03, 2.75, 2.46, 2.27, 2.13]}, {"hop": 4, "between": ["K", "I"], "largest_moves": "O by 1.0 Å and La by 0.9 Å", "r2SCAN_energies_along_it_eV": [2.13, 2.3, 2.16, 1.99, 1.93]}, {"hop": 5, "between": ["I", "E"], "largest_moves": "Hf by 2.1 Å and La by 1.9 Å", "r2SCAN_energies_along_it_eV": [1.93, 2.13, 2.93, 3.14, 2.94, 2.9, 2.39, 1.65, 0.89, 0.62], "is_the_highest": true}, {"hop": 6, "between": ["G", "E"], "largest_moves": "Hf by 2.2 Å, Hf by 2.0 Å and Hf by 1.1 Å", "r2SCAN_energies_along_it_eV": [0.86, 0.83, 1.13, 2.31, 2.82, 2.57, 2.01, 1.72, 0.88, 0.62]}, {"hop": 7, "between": ["F", "G"], "largest_moves": "Hf by 0.6 Å", "r2SCAN_energies_along_it_eV": [0.83, 0.83, 0.84, 0.85, 0.86, 0.88, 0.88, 0.86]}, {"hop": 8, "between": ["J", "F"], "largest_moves": "Hf by 1.8 Å, La by 1.6 Å and O by 1.2 Å", "r2SCAN_energies_along_it_eV": [1.97, 2.06, 2.17, 2.01, 1.55, 1.31, 1.16, 0.97, 0.83]}, {"hop": 9, "between": ["I", "J"], "largest_moves": "Hf by 0.9 Å and La by 0.8 Å", "r2SCAN_energies_along_it_eV": [1.93, 2.04, 2.23, 2.03, 1.97]}], "a_sequence_of_hops_that_repeats": [1, 2, 3, 4, 5, 6, 7, 8, 9, 4, 3, 2, 1], "at_the_highest_saddle": "Nearest to the guest are 5 O at 2.25 to 2.36 Å and 1 O at 2.71 Å."}, "r2SCAN_as_relaxed_by_sites_in_the_supercell_eV": {"96": 3.28, "288": 3.14, "96, for the larger cell's form and saddle": 2.92}, "structures": {"about": "The cells are the host's r²SCAN ones. The atoms are those within 4.5 Å of the guest, in Å from it, as r²SCAN relaxed them. The saddle needn't lie beside the lowest form.", "space_group": "Pca2_1 (29)", "conventional_cell_ang": [[5.246, 0.0, 0.0], [0.0, 5.03, 0.0], [0.0, 0.0, 5.059]], "supercell_ang": [[10.493, 0.0, 10.118], [10.493, 0.0, -10.118], [0.0, 15.091, -10.118]], "lowest_form": ["La 0.00 0.00 0.00", "O -0.68 1.82 -0.97", "O -1.23 -1.33 1.31", "O -1.42 -1.26 -1.45", "O 0.83 0.92 2.11", "O 2.01 1.16 -1.10", "O 1.92 -1.20 1.22", "O 1.77 -1.44 -1.28", "O -1.75 1.43 1.55", "Hf 3.12 -0.09 -0.04", "O -3.20 0.84 -0.88", "Hf -2.40 -2.57 -0.11", "Hf -2.41 2.62 -0.18", "Hf -0.15 2.59 2.46", "O 0.76 0.84 -3.43", "Hf -0.14 -2.58 2.55", "O -0.57 -3.48 -0.86", "Hf -2.74 -0.18 2.42", "Hf -0.13 -2.56 -2.68", "Hf -0.10 2.58 -2.73", "Hf -2.73 -0.17 -2.69", "Hf 2.51 -0.16 -2.91", "Hf 2.54 0.09 2.90", "O 3.33 1.37 1.46", "Hf 2.68 -2.93 0.18", "O 1.46 3.53 1.14", "Hf 2.84 2.84 -0.20", "O 1.28 3.63 -1.44", "O -1.37 -1.16 3.75", "O -1.84 1.53 -3.42", "O 1.26 -1.46 3.71", "O -3.77 -1.54 1.13", "O -1.19 3.92 1.12", "O -1.15 -1.13 -3.93", "O 1.03 -3.90 1.42", "O -1.76 -3.65 1.68", "O -3.97 -1.53 -1.41", "O 1.42 -1.59 -3.95"], "highest_saddle": ["La 0.00 0.00 0.00", "O -0.28 -1.59 1.57", "O -1.55 1.65 -0.18", "O 1.44 1.81 -0.07", "O 0.95 -0.81 -1.95", "O 2.19 -0.74 0.46", "O -1.60 -1.36 -1.71", "Hf -0.10 -0.07 2.91", "O -0.98 1.25 -2.48", "O -1.39 1.24 2.34", "Hf 0.07 -2.67 -1.45", "Hf -2.78 0.33 -1.29", "O -2.94 -0.68 0.63", "Hf 2.79 0.31 -1.29", "Hf -0.05 2.84 -1.25", "O 1.42 1.32 2.63", "O 1.63 1.58 -2.55", "Hf -2.30 -2.44 1.40", "O 1.38 -3.37 -0.01", "O -0.57 3.71 0.58", "O -1.19 -3.62 0.02", "Hf 0.37 0.31 -3.79", "Hf -2.41 2.73 1.31", "Hf 2.98 -2.38 1.28", "Hf 2.90 2.59 1.30", "O -1.70 -1.38 3.49", "O 4.03 1.27 0.06", "O -3.99 1.59 0.03", "O 1.14 -1.01 4.03", "O 3.56 -1.39 -2.02"]}, "notes_on_the_results": {"doubts": ["In r²SCAN a form with the displaced host atom further from the guest, or the host further rearranged, lies up to 0.3 eV below the lowest compact form. It isn't the zero here, so the barrier may be too low by that much, or the defect may break up before it travels.", "The r²SCAN search in 96 sites also met a path whose top is at only about 2.9 eV. It isn't counted, since it has a dip that relaxes to a form in which the whole supercell distorts, which may be an effect of its size. That top counts from the lowest compact form too, so that path's own barrier is higher if it passes a lower form."]}, "warnings_in_any_run_including_those_set_aside": {"cutoff_below_recommended": "The cutoff of 420 eV is below the recommended 500 eV.", "changed_orbitals": "An atom's p, d or f electrons moved to other orbitals or atoms between two SCF runs.", "neb_electronic_states": "The barrier may be based on energies from two different electronic states.", "neb_end_point": "The last end point is at least 0.029 eV higher than another geometry on the same side of the energy maximum, so the barrier from this end point is underestimated.", "lost_moment": "An atom or the cell lost its initial magnetic moment."}, "run_times": ["a first look at one charge, with several r²SCAN relaxations side by side, in our DFT code (97 atoms): 425 s on 16 vCPUs (AMD EPYC).", "a stretch of the search, which is many r²SCAN relaxations and elastic bands, in our DFT code, 10 runs (97 to 289 atoms): 2,591 to 7,089 s each on 16 vCPUs (AMD EPYC, Intel Xeon).", "r²SCAN single point, in our DFT code, 2 runs (97 atoms): 36 to 40 s each on 16 vCPUs (AMD EPYC).", "r²SCAN single point, at the higher cutoff and on the finer mesh, in our DFT code, 4 runs (289 atoms): 172 to 217 s each on 16 vCPUs (AMD EPYC).", "relaxations in r²SCAN and then in HSE06, in our DFT code, 3 runs (97 atoms): 142 to 198 s each on 16 vCPUs (AMD EPYC).", "elastic bands in r²SCAN and then in HSE06, with their ends' relaxations, in our DFT code (97 atoms): 1,225 s on 16 vCPUs (AMD EPYC).", "HSE06 single point, in our DFT code (97 atoms): 109 s on 16 vCPUs (AMD EPYC).", "r²SCAN single points that test a closed shell against spin-polarised states, in our DFT code, 3 runs (97 to 289 atoms): 86 to 429 s each on 16 vCPUs (AMD EPYC)."]}